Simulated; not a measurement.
{"fragment": "SiHCH3", "formula": "SiCH4", "face": "NiSi(111)", "about": "Part of a network of reactions for the thermal atomic layer deposition of NiSi on itself. The slab was cut from the crystal at rev-vdW-DF2's lattice (a = 5.156, b = 3.364, c = 5.600 Å), and is 8.2 Å thick, with its lowest 57% of atoms held and Ni and Si outermost. In rev-vdW-DF2 it had the lowest surface energy, by only 1 to 3%, of 39 endings of 9 low-index faces that aren't polar, each in its smallest cell, at chemical potentials midway between those of the film's equilibria with its two neighbouring solids. In rev-vdW-DF2's tests of this slab with Cl, CO and an adatom, a finer k-mesh than the energies' moved an energy of adsorption by up to 0.01 eV (0.8%), a wider cell (where the site was the same) by 0.009 eV (0.7%), and more held layers by 0.03 eV (2.3%), where the percentages are of those energies' mean size.", "method": "Plane-wave PAW DFT. rev-vdW-DF2 made the structures and vibrations, from starts that learned potentials proposed, and r²SCAN+rVV10, optB88-vdW and RPBE are single points on those structures. optB88-vdW is close kin to rev-vdW-DF2, so their agreement shows little, and RPBE has no dispersion, so it binds large fragments too weakly. A star marks what is adsorbed. Each fragment is alone in its cell on a clean face, where a film that grows is crowded and rough. Energies are electronic, with no zero-point energy unless they say so. The slab is Ni42Si48, with its lowest 51 atoms held, in a cell of 1.16 nm² by 25 Å, with a dipole correction. Its k-mesh is 2×2 shifted for structures and 3×3 shifted for energies, which are extrapolated from a Gaussian smearing of 0.2 eV. Each energy had a search for lower electronic states. rev-vdW-DF2's also tested for a magnet, and the other methods have spin only where it found one. Free molecules and solids were relaxed in rev-vdW-DF2 too, in cells and meshes of their own, and each method has one cutoff for them and the slab. Atoms count as bonded within 1.22 times the sum of their covalent radii plus 0.1 Å, and hollows of different stacking aren't told apart. Wavenumbers are with the slab held still, so by the reduced mass the stretch of a bond to one of its atoms is too low, by up to about half where that atom is much the lighter.", "search": "The learned potential PET-MAD relaxed 40 starts, which were made by docking it at random sites. It then tried 16 changes to the lowest. Another learned potential relaxed 96 more starts. DFT relaxed 5 of the proposed structures.", "known_errors": ["Against 9 binding energies of H, O and small molecules on Ru, Rh and Ir, derived from measurements, the mean absolute error was 0.33 eV (29% of the mean size) in rev-vdW-DF2, 0.49 (43%) in r²SCAN+rVV10, 0.33 (29%) in optB88-vdW and 0.29 (25%) in RPBE. In rev-vdW-DF2, all of them were too strong. RPBE's error is mostly that of NH₃ and two alkanes, which it binds too weakly or not at all. In rev-vdW-DF2, 7 differences between them of over 0.2 eV (0.61 on average) were 25% off, and 100% had the right sign. So rev-vdW-DF2 missed our pass mark (0.2 eV and 25%, with differences under 50% off and 85% right in sign). Trends between faces are barely tested. No measured case had a halogen, a precursor or a large ligand, or was on Mo or a compound.", "A random 75 early fragments were searched again, about three times as hard and from another seed. In rev-vdW-DF2 that found a state over 0.1 eV lower (3% of a mean formation energy) in 6 of them, by at most 0.8 eV. The larger ones among them had had about 50 to 65 starts on PET-MAD, where later ones have 112."], "first_starts_that_became_something_else_on_PET-MAD": {"SiCH3* + H*": 4}, "formation_energy_eV": {"reaction": "CH4(g) + SiH4(g) → SiHCH3* + 2 H2(g)", "rev-vdW-DF2": -0.58, "r²SCAN+rVV10": -0.65, "optB88-vdW": -0.55, "RPBE": -0.05, "range": "0.60 eV, 131% of their mean size (0.10 eV without RPBE)", "signs": "agree"}, "in_rev-vdW-DF2": {"bonded": "Si to 2 Si", "bonds_to_the_slab_Å": {"Si5–Si(s)": [2.37, 2.42]}, "own_bonds_Å": {"C1–H2": 1.1, "C1–H3": 1.1, "C1–H4": 1.1, "C1–Si5": 1.88, "Si5–H6": 1.5}, "bader_charge_e": 0.14, "bader_charges_e": {"C1": -0.72, "H2": 0.02, "H3": 0.03, "H4": 0.01, "Si5": 1.44, "H6": -0.65}, "work_function_eV": {"clean": 4.92, "with_it": 4.63}, "largest_move_of_a_slab_atom_Å": 0.22, "wavenumbers_cm-1": "69 103 136 176 241 278 550 615 678 729 851 1223 1389 1392 2090 2932 3011 3015", "poses_and_their_eV_above_it_on_the_structures_mesh": [["Si to 2 Si", 0.0], ["Si to 1 Ni and 1 Si", 0.12], ["Si to 1 Ni and 3 Si", 0.21]], "structure_Å": "C1 0.00 0.00 2.76; H2 0.79 0.14 3.52; H3 -0.96 -0.12 3.29; H4 -0.06 0.91 2.15; Si5 0.38 -1.53 1.74; H6 0.56 -2.69 2.68; Si(s) -1.05 -2.17 -0.11; Si(s) 2.03 -1.36 0.04"}, "run_times": ["a search for a fragment's poses with the learned potential PET-MAD (96 atoms): 231 s on 16 vCPUs (AMD EPYC).", "relaxations with a learned potential, and not DFT (96 atoms): 6 s on one shared H100.", "rev-vdW-DF2 relaxation of a slab, 6 runs (90 to 96 atoms): 40 to 272 s each on 16 vCPUs (AMD EPYC).", "rev-vdW-DF2 single point on a slab, with a search for lower electronic states, 3 runs (90 to 96 atoms): 27 to 387 s each on 16 vCPUs (AMD EPYC).", "r²SCAN+rVV10 single point on a slab, with a search for lower electronic states, 2 runs (90 to 96 atoms): 126 to 171 s each on 16 vCPUs (AMD EPYC).", "optB88-vdW single point on a slab, with a search for lower electronic states, 2 runs (90 to 96 atoms): 44 to 111 s each on 16 vCPUs (AMD EPYC).", "RPBE single point on a slab, with a search for lower electronic states, 2 runs (90 to 96 atoms): 29 to 45 s each on 16 vCPUs (AMD EPYC).", "rev-vdW-DF2 force constants of an adsorbate by finite differences in the DFT code (96 atoms): 643 s on 16 vCPUs (AMD EPYC)."]}